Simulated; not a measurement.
{"formula": "C8H9BrN2O4", "space_group": "P-1", "property": "relaxed structure and formation energy", "method": {"name": "r²SCAN+rVV10", "program": "dft", "known_error": "On molecular and organic crystals with hydrogen in our tests, none with a Hubbard U, it put 14 formation energies 0.1 eV per atom below their measured enthalpies, and made volumes 5% too small, on average. Its competing phases and elements may have used any of our builds. Put on one zero, their energies agreed within 0.13 meV per atom in nine of ten, but about one magnetic run in fifty ended in another state."}, "notes": ["The hull is built from a list of measured and predicted phases of these elements, in the same method. Most of those were relaxed by a learned potential and then loosely by DFT, which in a few left the potential's cell as it was.", "The formation energy leaves out zero-point energy, which matters with so much hydrogen, and in our tests those of compounds rich in N–H bonds lay 0.06 to 0.19 eV per atom below their measured enthalpies.", "The cohesive energy is relative to free atoms, and not to free molecules.", "An organic compound can lie far above the hull and still keep, since its bonds change only over high barriers.", "The groups are judged by their atoms' distances, and leave out bonds to metals.", "A label such as C1 counts that element's sites, in the structure's order.", "The formation energy is relative to graphite, H₂ molecules, O₂ molecules, N₂ molecules and solid Br₂.", "Our list of phases has no other structure of this formula, so none was compared.", "In a crystal of molecules, the gap in r²SCAN+rVV10 was typically 35 to 45% narrower than by G₀W₀ in our tests."], "values": {"formation_energy_eV_per_atom": -0.255, "energy_above_hull_meV_per_atom": 383, "cohesive_energy_eV_per_atom": 4.64, "band_gap_eV": 2.07, "gap_is_direct": true, "least_direct_gap_eV": 2.07, "density_g_per_cm3": 1.92, "volume_Å3_per_atom": 10.01, "magnetic_order": "none", "covalent_groups_of_non_metals_per_formula_unit": {"C8H9BrN2O4": 1}, "dimensions_of_bonding": 0, "is_polar": false, "nearest_neighbours_Å": {"H–N": 1.02, "C–H": 1.08, "C–O": 1.22, "O–N": 1.22, "C–N": 1.35, "C–C": 1.37, "C–Br": 1.87}, "neighbours": {"C1": "1 H at 1.08 Å, 1 N at 1.35 Å and 1 C at 1.39 Å (N–C–C 108°)", "C2": "1 N at 1.37 Å and 2 C at 1.37 and 1.49 Å", "C3": "2 H at 1.09 Å (108° apart), 1 N at 1.50 Å and 1 C at 1.52 Å (N–C–C 113°)", "C4": "2 H at 1.09 Å (108° apart) and 2 C at 1.49 and 1.52 Å (C–C–C 110°)", "C5": "2 C at 1.37 and 1.43 Å (108° apart) and 1 Br at 1.87 Å", "C6": "3 C (1 at 1.39, 1 at 1.43 and 1 at 1.44 Å)", "C7": "2 O at 1.22 and 1.34 Å and 1 C at 1.44 Å", "C8": "3 H at 1.09 Å and 1 O at 1.44 Å", "H1, H2, H3, H4, H5, H7, H8 and H9": "1 C at 1.08 to 1.09 Å", "H6": "1 N at 1.02 Å, facing 1 O at 1.77 Å (N–H···O 160°)", "O1 and O2": "1 N at 1.22 to 1.23 Å", "O3": "2 C at 1.34 and 1.44 Å (115° apart)", "O4": "1 C at 1.22 Å", "N1": "1 H at 1.02 Å and 2 C at 1.35 and 1.37 Å (C–N–C 111°)", "N2": "2 O at 1.22 and 1.23 Å (124° apart) and 1 C at 1.50 Å", "Br": "1 C at 1.87 Å"}, "lowest_mixture_of_other_formulas": [{"formula": "NH4HCO3", "space_group": "Pccn", "share_of_atoms": 0.417, "formation_energy_eV_per_atom": -0.965, "structure_is_from": "the Materials Project"}, {"formula": "C", "share_of_atoms": 0.271}, {"formula": "NH4Br", "space_group": "P-43m", "share_of_atoms": 0.25, "formation_energy_eV_per_atom": -0.6, "structure_is_from": "the Materials Project"}, {"formula": "CO2", "space_group": "Pa-3", "share_of_atoms": 0.062, "formation_energy_eV_per_atom": -1.384, "structure_is_from": "the Materials Project"}], "energy_above_that_mixture_meV_per_atom": 383}, "measured": ["Measured at 100 K: a = 7.370 Å, b = 7.642 Å, c = 9.343 Å, α = 95.85°, β = 105.35° and γ = 93.75° (Jiang et al., Organic & biomolecular chemistry, 2014; COD 7153661). The relaxed volume is 4.4% smaller. In the measured cell, the relaxed fractional coordinates put every atom but H within 0.16 Å of its measured place, and every H within 0.27 Å. A measured place of H is often rough, above all where it was found with X-rays, which hardly see H and put it too near the atom that it is bonded to.", "Measured: volume 10.47 Å³/atom (100 K, diffraction)."], "structure": {"cell": {"a": 7.32, "b": 7.493, "c": 9.236, "alpha": 98.13, "beta": 105.99, "gamma": 92.45}, "sites": [["C", "2i", 0.0107, 0.204, 0.0983], ["C", "2i", 0.0156, 0.3006, 0.8805], ["C", "2i", 0.0986, 0.2021, 0.6429], ["C", "2i", 0.1031, 0.3604, 0.766], ["C", "2i", 0.171, 0.7127, 0.1161], ["C", "2i", 0.1772, 0.7727, 0.9774], ["C", "2i", 0.3409, 0.7946, 0.9209], ["C", "2i", 0.4517, 0.8464, 0.7127], ["H", "2i", 0.0251, 0.4675, 0.715], ["H", "2i", 0.0471, 0.85, 0.4216], ["H", "2i", 0.0696, 0.1587, 0.2061], ["H", "2i", 0.1737, 0.0903, 0.6877], ["H", "2i", 0.2507, 0.4142, 0.8218], ["H", "2i", 0.2662, 0.2381, 0.0359], ["H", "2i", 0.3911, 0.8808, 0.5998], ["H", "2i", 0.4427, 0.0459, 0.2176], ["H", "2i", 0.4838, 0.2816, 0.2966], ["O", "2i", 0.2163, 0.4102, 0.5156], ["O", "2i", 0.2309, 0.1251, 0.4433], ["O", "2i", 0.2944, 0.8293, 0.777], ["O", "2i", 0.4945, 0.2195, 0.0064], ["N", "2i", 0.122, 0.2471, 0.0121], ["N", "2i", 0.1895, 0.2513, 0.5254], ["Br", "2i", 0.3717, 0.6495, 0.2697]], "relaxed_in": "r²SCAN+rVV10", "before_relaxation": {"source": "a measured one from the Crystallography Open Database", "space_group": "P-1", "cell": {"a": 7.37, "b": 7.642, "c": 9.343, "alpha": 95.85, "beta": 105.35, "gamma": 93.75}, "sites": [["C", "2i", 0.0012, 0.2024, 0.0995], ["C", "2i", 0.0097, 0.302, 0.8838], ["C", "2i", 0.0988, 0.2074, 0.654], ["C", "2i", 0.0985, 0.3619, 0.7684], ["C", "2i", 0.1744, 0.7097, 0.1109], ["C", "2i", 0.1833, 0.7723, 0.974], ["C", "2i", 0.3473, 0.7952, 0.9166], ["C", "2i", 0.4556, 0.8501, 0.7072], ["H", "2i", 0.027, 0.4543, 0.7183], ["H", "2i", 0.0329, 0.8447, 0.3926], ["H", "2i", 0.0416, 0.1615, 0.1945], ["H", "2i", 0.1703, 0.1157, 0.7052], ["H", "2i", 0.2299, 0.4136, 0.817], ["H", "2i", 0.2361, 0.2387, 0.0361], ["H", "2i", 0.4079, 0.8788, 0.6049], ["H", "2i", 0.4499, 0.0553, 0.2339], ["H", "2i", 0.4863, 0.2615, 0.295], ["O", "2i", 0.2169, 0.4142, 0.523], ["O", "2i", 0.2192, 0.1363, 0.4514], ["O", "2i", 0.3002, 0.8328, 0.7748], ["O", "2i", 0.4914, 0.2198, 0.0139], ["N", "2i", 0.1132, 0.2457, 0.0129], ["N", "2i", 0.1848, 0.2588, 0.5339], ["Br", "2i", 0.3712, 0.6427, 0.2612]]}}, "notes_on_the_results": {"notes": ["DFT reaches this structure both by itself and after a learned potential has taken the relaxation's first steps. No distortion of lower symmetry was looked for, except any that an order of spins or orbitals brings, so the crystal may be unstable against one.", "The strongest bonds, judged by their lengths, form separate C₈H₉O₄N₂Br groups, and the shortest contact between those is H–O at 1.77 Å. Between atoms other than H it is O–N at 2.76 Å.", "No moments survive from a start with parallel spins.", "The band gap is direct, at the zone-boundary point k = (0, 0, 0.5). The conduction bands are as low at Γ, to within 0.01 eV. Here k is in the reciprocal axes of the conventional cell."]}, "run_times": {"relaxation_and_ground_state": ["The learned potential PET-MAD, first guess at the structure, which DFT may not use (48 atoms): 35 s on 4 vCPUs (AMD EPYC).", "r²SCAN+rVV10 single point, 2 runs (48 atoms, 18 k-points, spin-polarised): 11 to 12 s each on 16 vCPUs (AMD EPYC).", "r²SCAN+rVV10 relaxation, 5 runs (48 atoms): from 12 s (24 k-points, 2 steps) to 36 s (18 k-points, 17 steps) on 16 vCPUs (AMD EPYC), summing to 1.9 min.", "r²SCAN+rVV10 single point with band energies, 2 runs (48 atoms, 24 k-points): 9 s (bands at 15 k-points) and 20 s (bands at 106 k-points) on 16 vCPUs (AMD EPYC).", "Together these used 47 vCPU-minutes."]}}